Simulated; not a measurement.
{"step": "As• + H₂ → As–H + H", "site": "a dangling bond on As, backed by two Ga and one Al", "place": "1.0 Å into the GaAs from interface 2, the lower As-terminated (001) face of GaAs under Al₂O₃", "stack": "Al₂O₃ on As-terminated GaAs(001)", "series": ["a molecule that passivates one dangling bond and frees an H atom (at H107, a dangling bond on As, backed by two Ga and one Al) in a stack of Al₂O₃ on As-terminated GaAs(001), by the molecule", "the step X• + H₂ → X–H + H (X is the site's own atom), at the dangling bonds in a stack of Al₂O₃ on As-terminated GaAs(001)"], "model": "The clean cell has 242 atoms and is 11.3 × 11.3 Å in the plane. It repeats 19 Å of GaAs and 12 Å of amorphous Al₂O₃, with no vacuum. The cell is a periodic stack of 19 Å of GaAs(001), at its own r²SCAN lattice in the plane, and 12 Å of amorphous Al₂O₃, of about 3.1 g/cm³. The channel's two faces have 12 As–Al and 4 As–H bonds, and 4 As–As between their own atoms. The film has just enough oxygen to close every shell. The learned potentials NEP89 and PET-MAD melted the film and cooled it over about 110 ps, with restraints that kept the faces' chosen bonds, the layers and a small dipole, and kept it from crystallising. It was chosen from several such quenches for a clean gap and a weak field in the channel, in r²SCAN. r²SCAN made and undid 24 defects in it, to let it settle, and relaxed its atoms and its period. A real interface has many local structures, and this is only one model. Its faces' As was allowed to bond to the film's metal but not to O, which sets a large dipole. Eight As atoms there are threefold. In HSE06 the film's bands, and probably its defects' levels with them, lie 1.0 eV lower against the channel than on a cation-terminated (001) face, and the barrier for electrons is 0.4 eV in place of 1.4. Measured barriers are nearer the latter.", "method": "Plane-wave PAW DFT in our DFT code, with waves that fade out about a cutoff of 510 eV and end at 561, the one k-point (¼, ¼, ¼) and 0.01 eV of Gaussian smearing. A model of springs sketched routes for this step, with its possible partners and the sides from which they meet. A learned potential followed those, and proposed 2 routes. The meta-GGA r²SCAN took a single point at each one's top, and relaxed the ends of each, with all atoms free in a fixed lattice. It ran a climbing-image nudged elastic band of five inner images on 1 of them. The screened hybrid HSE06 then relaxed that route's ends and band again. The values in the double range-separated hybrid HISS and the long-range corrected hybrid LC-ωPBE are single points on HSE06's structures. The values in r²SCAN+rVV10 and the GGA RPBE are single points on r²SCAN's structures. The periodic images of each stage's fitted dipole are removed by this study's own model of layered dielectrics. Every functional's start, top and end were solved with a search for lower electronic states. This is one step at one site of one model, and another mechanism can be lower. The energies have no vibrations, tunnelling or temperature.", "known_errors": "Against 10 measured activation energies of H₂'s reaction with dangling bonds and of the H's loss, with zero-point terms, HSE06 was 0.35 eV off on average (16% of their size). That missed our marks, but beat predicting no change between like cases. The others' mean misses were: HISS 0.36 eV (17%), r²SCAN 0.39 eV (18%). At the Si and Ge of a channel, its barriers counted from H₂ in the gas were on average 0.33 eV too low (21%), and its energies to free an H atom 0.48 eV too high (18%). Some of the measured barriers count from H₂ dissolved in the oxide, which could move that first error by 0.1 eV (6%) either way. Those are all in Si, SiGe, SiC or SiO₂, and no other material's, passivant's or step's energy was checked. In 162 cases drawn at random, a wider search from another seed found a top over 0.1 eV lower in r²SCAN for 11, by up to 1.05 eV (65% of its barrier). In 124 cases, VASP's r²SCAN barrier on the same structures differed by 0.01 eV on average (0.9%).", "notes": ["In HSE06 and r²SCAN the H that is given off ends bonded to As6, and not as a free atom.", "In HSE06, HISS, LC-ωPBE, r²SCAN and r²SCAN+rVV10 the end has spin or a change of bonds elsewhere in the stack. Its energy then depends on this thin cell, so no barrier or reaction energy uses it.", "In RPBE the end has an electron in the stack's own bands, or on atoms further from the site. Its energy then may depend on this thin cell, so no barrier or reaction energy uses it."], "conventions": "The reaction energy is the end's less the start's. Each is this route's own local minimum, with the reactants or the products side by side, and their lowest form can lie well under it. Atoms keep their numbers in the clean stack, but for added ones and the site's own H, which follow those, and z runs across the layers. Each near atom is given in one periodic image, so a bond may cross the cell's edge. An IAO charge is an atom's charge in our DFT code's intrinsic atomic orbitals.", "bonds_in_HSE06": {"broken": ["As3–Al184", "H243–H244"], "formed": ["As3–H243", "As6–H244"]}, "barrier_eV": {"HSE06": 0.58, "HISS": 0.67, "LC-ωPBE": 0.81, "r²SCAN": 0.48, "r²SCAN+rVV10": 0.48, "RPBE": 0.38}, "eV over the neutral passivated site alone and a free H atom": {"start": {"HSE06": -1.48, "HISS": -1.47, "LC-ωPBE": -1.3, "r²SCAN": -1.62, "r²SCAN+rVV10": -1.68, "RPBE": -1.34}, "top": {"HSE06": -0.9, "HISS": -0.8, "LC-ωPBE": -0.49, "r²SCAN": -1.14, "r²SCAN+rVV10": -1.2, "RPBE": -0.96}}, "agreement_of_the_functionals": {"spread_of_the_barrier": "0.43 eV, or 74% of HSE06's barrier"}, "paths": {"HSE06": {"distance_along_it_angstrom": [0.0, 1.15, 2.51, 3.68, 5.04, 6.24, 7.38], "uncorrected_energy_eV": [0.0, 0.15, 0.45, 0.49, 0.48, 0.58, -0.45], "lengths_angstrom": {"As3–Al184": [2.76, 2.8, 3.43, 3.61, 3.68, 3.17, 3.33], "As3–H243": [3.39, 3.09, 3.25, 2.69, 2.34, 1.9, 1.54], "As6–H244": [2.78, 3.03, 3.2, 2.79, 2.62, 1.89, 1.51], "H243–H244": [0.76, 0.75, 0.75, 0.75, 0.77, 0.93, 1.87]}}, "r²SCAN": {"distance_along_it_angstrom": [0.0, 1.12, 2.32, 3.92, 4.83, 5.94, 7.14], "uncorrected_energy_eV": [0.0, 0.12, 0.4, 0.48, 0.46, 0.48, -0.44], "lengths_angstrom": {"As3–Al184": [2.77, 2.83, 3.38, 3.63, 3.64, 3.19, 3.33], "As3–H243": [3.39, 3.18, 3.25, 2.53, 2.32, 1.96, 1.54], "As6–H244": [2.88, 2.98, 3.21, 2.72, 2.58, 1.97, 1.51], "H243–H244": [0.76, 0.75, 0.75, 0.76, 0.78, 0.88, 1.9]}}}, "hydrogen's_vibrations_in_r²SCAN": {"moving_atoms_with_all_others_held": ["H243", "H244"], "harmonic_modes_per_cm": {"start": [290, 400, 512, 656, 758, 4045], "top": [342, 414, 937, 942, 996, 2086], "end": [540, 562, 590, 695, 1994, 2195]}, "note": "The top's unstable mode needs atoms that are held here, so it isn't among these, and the top's zero-point term keeps a mode too many.", "zero_point_energy_to_add_eV": {"barrier": {"H": -0.058, "D": -0.041}, "reverse_barrier": {"H": -0.053, "D": -0.038}, "reaction_energy": {"H": -0.005, "D": -0.004}}}, "rates": {"about": "Estimates as (kT/h) exp(−barrier/kT), with any zero-point term above, and with no entropy or tunnelling. They are for atoms that already lie as at that end, so the supply of a reactant isn't in them. A barrier under 0.15 eV has none, nor has a path with no top between its ends, or an end that is held or that lies over a dip. The isotope ratio is from the harmonic partition functions of the modes above. An error of 0.1 eV is a factor of 18 at 125 °C, and of 6 at 400 °C.", "forward at 125 °C": {"log10_per_second": {"HSE06": 6.3, "HISS": 5.2, "LC-ωPBE": 3.4, "r²SCAN": 7.6, "r²SCAN+rVV10": 7.6, "RPBE": 8.8}, "spread_in_decades": 5.4, "rate_over_that_with_D_for_every_moving_H": 2.0}, "forward at 400 °C": {"log10_per_second": {"HSE06": 9.2, "HISS": 8.6, "LC-ωPBE": 7.5, "r²SCAN": 10.0, "r²SCAN+rVV10": 10.0, "RPBE": 10.7}, "spread_in_decades": 3.2, "rate_over_that_with_D_for_every_moving_H": 1.6}}, "electrons_in_HSE06": {"gap of GaAs, eV": 1.25, "start": {"iao_charges": {"H243": 0.03, "H244": 0.04, "As3": -0.23}, "hirshfeld_spins": {"As3": 0.33, "As6": 0.27}, "localised orbitals over the valence edge of GaAs": [{"eV": 0.88, "spin": "up", "filling": 1.0, "largest_shares": {"As3": 0.29, "As6": 0.27}}]}, "top": {"iao_charges": {"H243": -0.03, "H244": -0.02, "As3": -0.23}, "hirshfeld_spins": {"As3": 0.24, "As6": 0.21, "H244": 0.06, "As4": 0.05}, "localised orbitals over the valence edge of GaAs": [{"eV": 0.79, "spin": "up", "filling": 1.0, "largest_shares": {"As3": 0.21, "As6": 0.2, "H243": 0.07, "H244": 0.07}}]}, "end": {"iao_charges": {"H243": -0.06, "H244": 0.02, "As3": -0.1}, "hirshfeld_spins": {"As1": 0.26, "As8": 0.17, "Al211": 0.1, "Ga10": 0.05}}}, "ends_in_HSE06": {"start": [{"atom": "H243", "bonds_angstrom": {"H244": 0.763}}, {"atom": "H244", "bonds_angstrom": {"H243": 0.763}}, {"atom": "As3", "bonds_angstrom": {"Ga11": 2.41, "Ga12": 2.44, "Al184": 2.764}, "bond_angles_degrees": [101.3, 118.5, 137.7]}], "end": [{"atom": "H243", "bonds_angstrom": {"As3": 1.543}}, {"atom": "H244", "bonds_angstrom": {"As6": 1.51}}, {"atom": "As3", "bonds_angstrom": {"H243": 1.543, "Ga11": 2.456, "Ga12": 2.474}, "bond_angles_degrees": [96.7, 97.0, 105.1]}]}, "near_atoms_in_HSE06_angstrom": {"start": {"H244": [-1.26, 1.51, -1.13], "H243": [-1.93, 1.85, -0.98], "As6": [-0.81, -0.9, 0.18], "O196": [1.4, -0.91, -2.3], "Al180": [-0.45, -1.26, -2.42], "As3": [1.19, 1.27, 0.22], "O215": [-0.42, 0.69, -2.9], "Ga16": [-2.61, 0.26, 1.51], "Al184": [1.4, 0.93, -2.52], "Ga9": [0.07, -2.59, 1.67], "Ga12": [2.8, 0.14, 1.66], "Ga11": [0.25, 2.87, 1.75], "O202": [-2.5, -0.79, -2.45], "As24": [-1.31, 1.6, 3.18], "As17": [1.53, -1.28, 3.23], "Al117": [-2.17, 0.87, -2.95], "O208": [1.35, 2.81, -2.72], "O125": [3.24, 1.1, -2.31], "As7": [-3.75, 2.22, 0.43], "Al154": [4.23, -0.31, -1.74], "O150": [-1.61, 3.83, -2.77], "Al221": [3.27, 2.91, -2.61], "O233": [-3.6, 1.95, -2.84], "Al185": [-4.94, 1.79, -1.61], "Al211": [-2.21, 4.97, -1.44], "As20": [4.33, 1.59, 3.08], "As19": [1.59, 4.34, 3.24], "Al169": [-3.31, 3.61, -3.38], "O116": [3.23, 4.64, -2.0]}, "top, those over 0.1 Å from the start": {"H244": [0.0, 0.0, 0.0], "H243": [0.63, 0.68, -0.07], "As6": [-1.26, -1.4, 0.12], "As3": [1.96, 1.99, 0.3], "O215": [-0.51, 0.67, -2.73], "Al184": [1.32, 0.88, -2.6], "Ga12": [2.99, 0.29, 1.71], "Ga11": [0.38, 2.98, 1.83], "As24": [-1.21, 1.61, 3.12], "As17": [1.59, -1.18, 3.16], "O125": [3.17, 1.02, -2.41], "As7": [-3.59, 2.23, 0.32], "Al211": [-2.26, 4.89, -1.39], "As20": [4.51, 1.65, 3.14], "As19": [1.66, 4.43, 3.34]}, "end, those over 0.1 Å from the start": {"H244": [0.11, -0.11, 0.44], "H243": [1.08, 1.2, -0.47], "As6": [-0.96, -1.15, 0.19], "As3": [2.02, 2.08, 0.38], "O215": [-0.51, 0.68, -2.76], "Al184": [1.33, 0.89, -2.64], "Ga9": [0.26, -2.69, 1.68], "Ga12": [3.0, 0.26, 1.74], "Ga11": [0.27, 3.07, 1.8], "As24": [-1.2, 1.61, 3.14], "As17": [1.6, -1.21, 3.18], "Al117": [-2.24, 0.81, -3.0], "O125": [3.15, 1.04, -2.37], "As7": [-3.62, 2.16, 0.33], "Al211": [-2.35, 4.86, -1.36], "As20": [4.5, 1.65, 3.15], "As19": [1.69, 4.44, 3.29]}}, "run_times": ["r²SCAN relaxation in our DFT code (242 atoms): 146 s on 16 vCPUs (AMD EPYC).", "r²SCAN single point with a search for lower states in our DFT code, 5 runs (241 to 243 atoms): 100 to 506 s each on 32 vCPUs (AMD EPYC, AMD EPYC 9755, Intel Xeon).", "sketches of the reaction's routes from a model of springs: 2 s on 2 vCPUs (AMD EPYC).", "searches for saddles and their ends with a learned potential, and not DFT (243 atoms): 48 s on one shared H100.", "r²SCAN single point in our DFT code, 2 runs (243 atoms): 142 to 198 s each on 16 vCPUs (AMD EPYC).", "r²SCAN relaxation of a reaction's end in our DFT code, 5 runs (241 to 243 atoms): 346 to 847 s each on 16 vCPUs (AMD EPYC, Intel Xeon, Intel Xeon 6975P-C, Intel Xeon Platinum 8375C).", "r²SCAN elastic band in our DFT code (243 atoms): 5,565 s on 32 vCPUs (Intel Xeon).", "HSE06 relaxation in our DFT code (242 atoms): 32 s on one H200.", "HSE06 single point with a search for lower states in our DFT code (242 atoms): 48 s on one H200.", "HSE06 relaxation of a reaction's end in our DFT code, 3 runs (241 to 243 atoms): 784 to 1,518 s each on 32 vCPUs (AMD EPYC, Intel Xeon).", "HSE06 elastic band in our DFT code (243 atoms): 14,445 s on 60 vCPUs (AMD EPYC).", "HSE06 single point with a search for lower states in our DFT code, 4 runs (241 to 243 atoms): 892 to 2,234 s each on 32 vCPUs (AMD EPYC, Intel Xeon).", "HISS single point with a search for lower states in our DFT code, 4 runs (241 to 243 atoms): 1,039 to 2,384 s each on 32 vCPUs (AMD EPYC, Intel Xeon).", "HISS single point with a search for lower states in our DFT code (242 atoms): 74 s on one H200.", "RPBE single point with a search for lower states in our DFT code, 5 runs (241 to 243 atoms): 111 to 459 s each on 32 vCPUs (AMD EPYC, Intel Xeon).", "r²SCAN+rVV10 single point with a search for lower states in our DFT code, 5 runs (241 to 243 atoms): 139 to 630 s each on 32 vCPUs (AMD EPYC, AMD EPYC 9755, Intel Xeon).", "LC-ωPBE single point with a search for lower states in our DFT code, 4 runs (241 to 243 atoms): 2,870 to 11,595 s each on 32 vCPUs (AMD EPYC, Intel Xeon).", "LC-ωPBE single point with a search for lower states in our DFT code (242 atoms): 105 s on one H200.", "r²SCAN displacements of hydrogen in our DFT code, 3 runs (243 atoms): 1,601 to 2,424 s each on 16 vCPUs (AMD EPYC 9755, Intel Xeon, Intel Xeon 6975P-C)."]}